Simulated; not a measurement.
{"formula": "AgVO2F2", "space_group": "P2_1/m", "property": "refractive index and optical absorption", "method": {"name": "r²SCAN by independent particles, moved to HSE06's gap, without excitons, local fields, phonons or spin–orbit coupling", "program": "dft", "known_error": "In our tests on 54 crystals with direct gaps over 1.2 eV, it missed the refractive index measured below the gap by 3% on average, while Abbe numbers were about a quarter too high, and absorption near the edge was often only half the measured."}, "notes": ["The onsets share the error of HSE06's gap. In our tests on 25 oxides of early transition metals to which it gave 2 to 4 eV, HSE06 missed the measured gap, mostly an edge of absorption, by 0.4 eV on average, and was usually too wide.", "Coordinates of k are in the reciprocal axes of the conventional cell.", "The remaining notes are on the crystal's structure and ground state.", "r²SCAN puts Cu's and Ag's filled d levels too high, so such a compound's gap is typically 0.8 to 1.5 eV too narrow, and can close."], "caution": "Some of these results are doubtful; see the notes after them.", "structure": {"cell": {"a": 6.589, "b": 3.515, "c": 7.101, "beta": 107.29}, "sites": [["Ag", "2e", 0.1159, 0.25, 0.2529], ["V", "2e", 0.3678, 0.25, 0.7978], ["O", "2e", 0.2068, 0.25, 0.5789], ["O", "2e", 0.5908, 0.25, 0.1302], ["F", "2e", 0.1432, 0.25, 0.9201], ["F", "2e", 0.6196, 0.25, 0.7355]], "relaxed_in": "r²SCAN", "starting_structure": "a calculated one from the Open Quantum Materials Database"}, "values": {"refractive_index_at_long_wavelengths": 2.15, "electronic_permittivity": 4.64, "refractive_index_at_589_nm": 2.32, "refractive_index_at_589_nm_by_polarisation": {"at 25° from a": 2.12, "at 42° from c": 2.37, "along b": 2.45}, "birefringence_at_long_wavelengths": 0.277, "birefringence_at_589_nm": 0.334, "abbe_number": null, "onset_of_direct_absorption_at_1_per_μm_eV": 2.66, "onset_above_band_gap_eV": 0.1, "onset_of_direct_absorption_at_10_per_μm_eV": 2.97, "direct_absorption_at_589_nm_per_μm": 0, "efficiency_of_an_ideal_solar_cell_0.5_μm_thick_by_direct_absorption_percent": 9.1}, "ground_state": {"method": "r²SCAN", "program": "dft", "energy_above_hull_meV_per_atom": 9, "magnetic_order": "none"}, "notes_on_the_results": {"notes": ["Every transition is moved up by 1.24 eV, which makes the least direct gap 2.64 eV, as in HSE06. The band gap in HSE06 is 2.56 eV, and without phonons nothing is absorbed between the two.", "The transition across r²SCAN's least direct gap, at a point near k = (0.25, 0, 0.37), is weak: its Kane energy 2|p|²/m is 0.04 eV, as a mean over polarisations. No transition at that point up to 3.0 eV higher has a mean Kane energy of 1 eV.", "Some polarisation reaches 1 per μm at 2.64 eV, and at 3.18 eV all of them do, a spread of 0.54 eV. The first polarisation lies along b and the last nearly perpendicular to the ab plane, 90° apart.", "Up to 10 eV, the mean ε₂, smoothed by 0.1 eV, has peaks of 3.1 at 3.2 eV, 5.9 at 4.7 eV, 4.4 at 6.2 eV and 3.9 at 8.3 eV.", "The mean index rises by 0.2088 from 656 to 486 nm, for an Abbe number of 6.3, which doesn't count, since the crystal absorbs at or near those wavelengths.", "Sunlight (AM1.5G) offers 5.5 mA/cm² above the band gap of 2.56 eV, of which a film 500 nm thick on a mirror, with no reflection at its front, absorbs 4.4 by direct transitions. With only the radiative loss of a perfect absorber with that gap, a film's efficiency would be 9.1%.", "Spin–orbit coupling, which is left out, narrows the band gap by 0.05 eV, and may move the onsets by as much."]}, "run_times": {"this_property": ["HSE06 single point with band energies (12 atoms, 96 k-points, bands at 7 k-points): 28 s on 16 vCPUs (AMD EPYC).", "r²SCAN single point with independent-particle optics, 2 runs (12 atoms, 100 k-points): 11 s (1 k-point for the optics, 26 empty bands) and 6.1 min (45 empty bands, k·p interpolation between the k-points) on 4 vCPUs (AMD EPYC).", "Together these used 33 vCPU-minutes."]}}